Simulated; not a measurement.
{"formula": "ScSbSe3", "space_group": "P2_1/m", "property": "point defect", "of": {"defect": "Sc vacancy"}, "method": {"name": "r²SCAN+rVV10 supercell at one k-point, searched from several starting structures in PBEsol, corrected for its size, and set against HSE06's band edges", "program": "VASP 6.6.1, with our DFT code for the band edges and the permittivity, and pydefect 0.10.1 for the correction", "known_error": "This sort of defect wasn't checked systematically, but donors' levels deeper than 0.1 eV were 0.4 eV from measured ones on average, and anion vacancies' 0.6 eV; formation energies were 0.5 eV off for Schottky and Frenkel pairs, nearly all in halides, and a like calculation of neutral oxygen vacancies was 0.8 eV off."}, "notes": ["Charges from +1 to −3 were calculated, in a supercell of 50 atoms whose images lie 10.5 Å apart. There, at one mean-value k-point, away from Γ, VASP relaxed 31 defect structures with PBEsol, and then, with r²SCAN+rVV10, the best at each charge that the defect held. A relaxation stops, often at its first step in the second functional, once it is predicted to gain under 4 meV more in the first or 8 meV in the second, and that gain is counted. One that runs out of steps may have up to 50 meV left. The size correction (after Kumagai and Oba) uses a static permittivity of 8 to 26 by axis.", "At a charge of −1 or above, the vacancy's holes can bond the anions around it in many ways. So further starting structures brought those anions together, or moved one towards the empty site. The most promising new structures, if any, were also relaxed in r²SCAN+rVV10, and count where it finds them clearly lower. A still lower one isn't ruled out.", "The remaining notes are on the crystal's structure and ground state.", "Without spin–orbit coupling, a narrow gap in r²SCAN+rVV10 of a compound of Sb, Te, Hg or Tl can be too wide as well as too narrow."], "caution": "Some of these results are doubtful; see the notes after them.", "values": {"host_band_gap_eV": 1.13, "stable_charges": [-2, -3], "further_charges_may_be_stable": true, "transition_levels": [{"charges": "-2/-3", "above_valence_band_eV": null, "below_conduction_band_eV": null}], "formation_energy_with_fermi_level_at_valence_band_top_eV": {"-2": null, "-3": 0.94}, "formation_energy_with_fermi_level_in_mid_gap_eV": -0.76, "growth_for_these_energies": {"favours_the_defect": "most", "chemical_potentials_from_elements_at_0_K_eV": {"Sc": -4.93}, "in_equilibrium_with": ["the phases into which the crystal would decompose, in its place", "solid Sb₂Se₃ from the Materials Project", "solid Sc₂Se₃ from the Materials Project", "solid SbSe₂ (structure by analogy)"]}, "opposite_growth": {"chemical_potentials_from_elements_at_0_K_eV": {"Sc": -4.22}, "in_equilibrium_with": ["the phases into which the crystal would decompose, in its place", "elemental Sb", "solid Sb₂Se₃ from the Materials Project", "solid Sc₂Se₃ from the Materials Project"], "adds_to_formation_energy_eV": 0.71}}, "structure": {"cell": {"a": 7.007, "b": 3.888, "c": 9.657, "beta": 89.94}, "sites": [["Sc", "2e", 0.0688, 0.25, 0.326], ["Sb", "2e", 0.4195, 0.25, 0.7017], ["Se", "2e", 0.0876, 0.25, 0.8323], ["Se", "2e", 0.397, 0.25, 0.1587], ["Se", "2e", 0.7772, 0.25, 0.5095]], "relaxed_in": "r²SCAN+rVV10", "starting_structure": "a calculated one from the Alexandria database"}, "ground_state": {"method": "r²SCAN+rVV10", "program": "our DFT code", "energy_above_hull_meV_per_atom": 27, "magnetic_order": "none"}, "notes_on_the_results": {"notes": ["Aligned by the mean electrostatic potential, HSE06's valence-band top lies 0.10 eV below r²SCAN+rVV10's, and its conduction-band bottom 0.26 eV above r²SCAN+rVV10's, whose gap is 0.78 eV with the supercell's settings. These values leave out spin–orbit coupling, which narrows the ground state's gap by 0.04 eV. Unless it is said below, a deep level stays put while those edges move, so its depth changes by that edge's shift.", "The level (−2/−3) isn't settled: at a charge of −2, no state was found that holds its hole, but with a calculated band mass of 0.59 free-electron masses that would be bound too tightly for a hydrogen-like model. It isn't known whether the defect can turn positive.", "At a charge of −3, its 6 nearest Se (at first 2.70 to 2.81 Å away) move about 0.1 Å outwards.", "These energies put the crystal 27 meV per atom above its competing phases of other formulas, which is within the functional's error, so it is taken as level with them, which narrows the chemical potentials' range or fixes them.", "These further numbers aren't settled. By r²SCAN+rVV10's own states, at +1, 0, −1 and −3, (0/−1) lies 0.36 eV inside the valence band. A carrier in a wide orbital is counted from its band edge there, and moves with it from r²SCAN to HSE06. The energy of so spread a hole depends on the cell. At its one k-point, the perfect crystal's highest filled level lies 0.36 eV below the valence-band top. With a calculated band mass of 0.59 free-electron masses, a hydrogen-like model would bind the hole at a charge of −2 by roughly 0.25 eV, though it doesn't hold for so tight an orbit.", "Whether a charge more positive than −2 is stable isn't known, since that turns on an energy that this method can't give.", "These numbers aren't settled, and are only for information. With the Fermi level at the valence-band top, the formation energy came out at 1.65 eV at a charge of +1, 0.55 eV or less at 0, 0.58 eV or less at −1 and 0.69 eV or less at −2. A bound isn't a run's energy, but that of the next charge with a weakly bound carrier added.", "With the Fermi level less than 0.82 eV below the conduction-band bottom its energy is below zero, so it would form until it had pushed the Fermi level back."]}, "run_times": {"this_property": ["Our DFT code, r²SCAN single point, 2 runs (10 atoms): 7 s (36 k-points) and 13 s (144 k-points) on 4 vCPUs (AMD EPYC).", "Our DFT code, r²SCAN single point with band energies (10 atoms, 96 k-points, bands at 139 k-points): 12 s on 16 vCPUs (AMD EPYC).", "Our DFT code, r²SCAN single point with band energies, 2 runs (10 atoms): 13 s (72 k-points, bands at 4 k-points) and 18 s (96 k-points, bands at 40 k-points) on 4 vCPUs (AMD EPYC).", "Our DFT code, HSE06 single point with band energies (10 atoms, 72 k-points, bands at 2 k-points): 2.9 min on 16 vCPUs (AMD EPYC).", "Our DFT code, r²SCAN DFPT Γ-point phonons, permittivity and Born charges with their ground state (10 atoms, 96 k-points, further k-points of its own for the field's response): 82 s on 16 vCPUs (AMD EPYC).", "pydefect, finite-size charge corrections, 36 runs: 2 to 3 s each on 4 vCPUs, summing to 78 s.", "Its runs, timed or not, include those on the perfect crystal, and any on an element, but not those behind its hull of competing phases."]}}